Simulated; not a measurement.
{"formula": "Rh2SnBi", "space_group": "Pmc2_1", "property": "electric field gradients and quadrupole couplings", "method": {"name": "r²SCAN", "program": "dft", "known_error": "In our tests on 74 crystals, 83 quadrupole couplings of various elements lay typically 10% from the measured ones, and within 25% four times in five, though small ones can be far off."}, "notes": ["The gradients are for atoms at rest. Vzz is the tensor's principal value of largest size. A coupling is the size of eQVzz/h, for the isotope's tabulated quadrupole moment Q (Stone, IAEA, INDC(NDS)-0833, 2021, and for Bi arXiv:2503.19488). A site's number counts its element's sites in the structure's order. The gradients are calculated with harder PAW data than usual, which can change the gradients at elements other than Bi by about a tenth.", "Spin–orbit coupling is left out, which can move the gradients at and beside Sn and Bi. In our tests it moved some heavy elements' by next to nothing, and Bi's in Bi₂Se₃ by over half."], "caution": "Some of these results are doubtful; see the notes after them.", "structure": {"cell": {"a": 3.97, "b": 6.698, "c": 5.887}, "sites": [["Rh", "2a", 0, 0.0473, 0], ["Rh", "2b", 0.5, 0.4603, 0.0091], ["Sn", "2a", 0, 0.3423, 0.2957], ["Bi", "2b", 0.5, 0.1645, 0.7027]], "relaxed_in": "r²SCAN", "starting_structure": "a calculated one from the Open Quantum Materials Database"}, "values": {"sites": {"Rh1": {"Vzz_1e21_V_per_m2": 5.37, "asymmetry": 0.62}, "Rh2": {"Vzz_1e21_V_per_m2": -3.13, "asymmetry": 0.73}, "Sn": {"Vzz_1e21_V_per_m2": 12.8, "asymmetry": 0.56}, "Bi": {"Vzz_1e21_V_per_m2": 20.9, "asymmetry": 0.84, "Vzz_axis": "at 83° to its shortest bond (to Rh)", "isotope": "209Bi", "quadrupole_coupling_size_MHz": 213, "highest_NQR_line_MHz": 33.3}}}, "ground_state": {"method": "r²SCAN", "program": "dft", "energy_above_hull_meV_per_atom": 0, "magnetic_order": "none"}, "notes_on_the_results": {"notes": ["By Löwdin's projections, Bi's p orbital along the axis of Vzz holds 0.99 electrons, and the two across it 1.06 each on average. These counts move charge from anions to cations, so they compare only between sites with like neighbours, and to about 0.03 electron. In our tests an imbalance of under 0.2 electron followed the gradient poorly.", "At Rh1, Rh2 and Sn, a coarser mesh of k-points may change the gradient by up to a quarter, or by 0.04 × 10²¹ V/m² where it is small.", "Where the asymmetry is near 1, Vzz's sign and axis say little."]}, "run_times": {"this_property": ["r²SCAN single point with electric field gradients, 2 runs (8 atoms, 800 eV cutoff): 31 s (1,176 k-points) and 74 s (2,520 k-points) on 16 vCPUs (AMD EPYC).", "r²SCAN single point (8 atoms, 540 k-points): 71 s on 4 vCPUs (Intel Xeon).", "Together these used 33 vCPU-minutes."]}}